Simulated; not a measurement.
{"property": "XPS core-level shifts at a defect", "host": "silicon", "formula": "Si", "space_group": "Fd-3m", "defect": "S on a site of Si next to an interstitial Ni", "symbol": "S_Si–Ni_i(0)", "charge": 0, "series": ["Core-level shifts of S in silicon", "Core-level shifts of Ni in silicon", "Core-level shifts of the host's atoms around a guest on a site of Si next to an interstitial Ni in silicon"], "method": "Every value is calculated by DFT, and not measured, in the plane-wave PAW program VASP 6.6.1. The cell has 216 sites, on a lattice from r²SCAN in our DFT code, with one mean-value k-point, a cutoff of 320 eV, a finer grid for the density than usual and the PAW files Ni, S_GW and Si_GW. The start is the lowest state of this charge in an earlier search of many sites, shapes and spins, in r²SCAN and HSE06. Its relaxation is in the meta-GGA r²SCAN, as a closed shell. That state's bonds, charges and core levels are used to choose at most three atoms, within 5.5 Å of the defect. On that structure, r²SCAN, the screened hybrid HSE06 and the GGA PBEsol give each one's binding energy as the difference of two total energies (ΔSCF), without and with a whole core hole. Its electron leaves the cell, the valence electrons relax, and the atoms and the other core electrons are held. The hole has no spin, and there is no spin–orbit coupling. Such an energy holds a constant of the PAW file, so only its shift is given, from a reference in the same supercell. Our own code aligns each cell with the perfect one by its far atoms' core levels, and takes out the potential of a charged defect's images, as Kumagai and Oba's point charges (Phys. Rev. B 89, 195205) in the crystal's calculated static permittivity. The warm-ups start from neutral atoms' density, which in a charged cell draws a harmless warning from VASP's mixer (BRMIX).", "definitions": "A positive shift is to a higher binding energy. It's that between two peaks of one sample, with one Fermi level, in the limit of few defects. A defect that moves the Fermi level also moves all the peaks together, which isn't counted. A charged defect's own potential is counted, with no screening by free carriers or by a nearby defect of the other sign. The initial-state part is from the Kohn–Sham core level in the ground state, and the screening part is the rest, which is negative where the electrons screen the hole better than at the reference. The final state is the one that an SCF with a closed shell reached, and there are no satellites, widths or intensities. Few atoms lie beside a dilute defect, so a shift doesn't show that its peak could be seen. A small v is a vacancy.", "lab_check": "This method missed its lab check, whose mark was a mean miss of 25%. On 36 shifts of a host's atom with one or two known bonds changed, r²SCAN's mean miss was 0.63 eV, or 56% of the measured shifts' mean size (59% in HSE06 and 52% in PBEsol). Of the 34 that were measured at 0.3 eV or more, it gave 33 the right sign and 1 almost no shift, but it gave the smaller shift of Si–H in silicon the wrong sign. All are lines of O, C, Si, Ge or As, so no metal's line was checked, and none was measured at a lone defect in a bulk crystal. They are of the same bond at a surface, at an interface or in a film, where its strain, screening and charge differ. Our shift was too large in 13 of the 14 where our defect was charged (mostly O–H), and too small in 15 of the 22 where it was neutral. On 6 shifts between two forms of a guest, mostly in heavily doped or implanted samples, r²SCAN's mean miss was 2.55 eV (89%), with every sign right. Most of that miss is from two shifts in SiO₂ between forms of opposite charge, which it made about 2.5 times too large.", "known_error": "In our tests in r²SCAN, a cell about twice as large moved 35 shifts at 16 charged defects by a mean 0.02 eV (1.5% of their mean size) and at most 0.08, and 12 shifts at 6 neutral ones by a mean 0.04 eV (6%) and at most 0.15, at a deep defect in silicon. A cutoff of 600 eV with harder PAW files for the light elements moved 20 shifts by a mean 0.01 eV (0.7%). Like atoms' core levels in the perfect cells differ by up to 0.04 eV, and mostly by under 0.01, so a shift of under 0.1 eV means little. Searching 61 defects again, with three times the random moves, found a lower state at 7 of their 183 stable charges (4%).", "notes": ["With one k-point, atoms that should be alike beside a deep defect in silicon can differ in their places and shifts, and the most shifted of them is the one given. ", "In our tests on a few gas molecules, the frozen core of this PAW file for S made S 2p shifts about 6% larger than all-electron ΔSCF's in PySCF.", "In our tests on a few gas molecules, the frozen core of this PAW file for Si made Si 2p shifts about 10% larger than all-electron ΔSCF's in PySCF with bonds to F or Cl, and about 20% with bonds to O."], "lines": [{"line": "S 2p", "atom": "S1", "which": "the defect's own S", "neighbours_in_r²SCAN": "1 Ni at 2.17 Å and 3 Si at 2.22 to 2.37 Å", "against": "the line of S_Si(0) in the same crystal", "note": "With the hole in the reference the far atoms feel only part of the charge that they do of a hole in the perfect crystal (66% in r²SCAN, 72% in HSE06 and 60% in PBEsol). So some charge may have fallen towards that hole, or another final state may lie close by, and this shift is less sure.", "shift_eV": {"r²SCAN": -0.18, "HSE06": -0.12, "PBEsol": -0.14}, "agreement_between_methods": "The three methods agree on the sign. They span 0.06 eV, or 41% of their mean size.", "parts_in_r²SCAN_eV": {"initial_state": -0.34, "screening": 0.16}, "alignment_and_images_included_in_r²SCAN_eV": 0.02, "reference_sites_in_r²SCAN": [{"neighbours": "4 Si at 2.39 to 2.49 Å"}]}, {"line": "Ni 2p", "atom": "Ni2", "which": "the defect's own Ni", "neighbours_in_r²SCAN": "1 S at 2.17 Å and 5 Si at 2.29 to 2.60 Å", "against": "the line of Ni_i(0) in the same crystal", "shift_eV": {"r²SCAN": 0.3, "HSE06": 0.24, "PBEsol": 0.27}, "agreement_between_methods": "The three methods agree on the sign. They span 0.06 eV, or 22% of their mean size.", "parts_in_r²SCAN_eV": {"initial_state": 0.54, "screening": -0.24}, "alignment_and_images_included_in_r²SCAN_eV": 0.0, "reference_sites_in_r²SCAN": [{"neighbours": "6 Si at 2.29 to 2.35 Å"}]}, {"line": "Si 2p", "atom": "Si6", "which": "the Si whose bonds the defect changes most, or one of several such, which is on or near a site of its own, 2.3 Å from the nearest part of the defect", "neighbours_in_r²SCAN": "1 Ni at 2.29 Å, 3 Si at 2.35 to 2.40 Å and 1 S at 2.37 Å", "against": "the line of Si in the perfect crystal", "shift_eV": {"r²SCAN": 0.61, "HSE06": 0.68, "PBEsol": 0.54}, "agreement_between_methods": "The three methods agree on the sign. They span 0.14 eV, or 23% of their mean size.", "parts_in_r²SCAN_eV": {"initial_state": 0.68, "screening": -0.07}, "alignment_and_images_included_in_r²SCAN_eV": 0.03, "reference_sites_in_r²SCAN": [{"neighbours": "4 Si at 2.36 Å"}]}], "structure_in_r²SCAN": {"shape": "One S lies between the sites, with 1 Ni at 2.17 Å and 3 Si at 2.22 to 2.37 Å. One Ni lies between the sites, with 1 S at 2.17 Å and 5 Si at 2.29 to 2.60 Å. A 4-fold site of Si is empty, 1.18 Å from the S and 1.46 Å from the Ni. Those two atoms are 2.17 Å apart.", "largest_force_eV_per_Å": 0.03, "triplet_above_the_closed_shell_at_this_structure_and_k_point_eV": 0.61, "nearest_and_most_shifted_atoms": {"columns": "atom, x, y and z (Å from the defect's middle), and initial-state shift (eV; Ni 2p, S 2p and Si 2p) from its own site in the perfect crystal, or for one of the defect's own atoms from its reference", "rows": ["S1 0.747 -0.003 0.747 -0.34", "Ni2 -0.740 0.518 -0.740 +0.54", "Si3 1.503 -1.954 1.503 +0.67", "Si4 -1.394 -1.649 -1.393 -0.54", "Si5 1.440 0.881 -1.341 +0.68", "Si6 -1.342 0.881 1.442 +0.68", "Si7 -0.117 2.105 -2.700 +0.21", "Si8 -2.703 2.105 -0.112 +0.21", "Si9 2.813 -0.513 2.812 +0.03", "Si10 0.018 2.253 2.783 +0.01", "Si11 2.786 2.254 0.016 +0.00", "Si12 -2.835 -0.565 -2.834 -0.35", "Si13 -1.381 3.572 -1.380 +0.09", "Si14 -4.141 0.814 -1.450 -0.11", "Si15 -1.450 0.813 -4.141 -0.11", "Si16 1.378 0.852 4.110 +0.02", "Si17 -4.032 3.501 1.334 +0.23", "Si18 1.334 3.501 -4.032 +0.23", "Si19 -4.174 -1.902 -4.177 -0.28"]}, "references": {"Ni_i(0)": "One Ni lies between the sites, with 6 Si at 2.29 to 2.35 Å.", "S_Si(0)": "One S lies on a 4-fold site of Si, with 4 Si at 2.39 to 2.49 Å."}, "primitive_cell_Å": ["0.0000 2.7221 -2.7221", "-2.7221 -2.7221 0.0000", "0.0000 2.7221 2.7221"], "supercell_matrix": [[-3, -6, -3], [-3, 0, 3], [-3, 0, -3]], "nearest_image_Å": 16.3}, "run_times": ["r²SCAN relaxation in VASP, with core levels and a triplet's single point, 3 runs (216 to 217 atoms): 1,379 to 2,754 s each on 16 vCPUs (AMD EPYC, Intel Xeon).", "r²SCAN relaxation of the perfect cell in VASP, with core levels (216 atoms): 389 s on 16 vCPUs (AMD EPYC).", "r²SCAN single point in VASP, and its Bader charges in critic2 (216 atoms): 1,097 s on 16 vCPUs (AMD EPYC).", "r²SCAN single points without a core hole and with each, in VASP, from a semilocal warm-up, 4 runs (216 to 217 atoms): 558 to 3,183 s each on 16 vCPUs (AMD EPYC).", "HSE06 single point without a core hole, in VASP, from a semilocal warm-up, 4 runs (216 to 217 atoms): 999 to 12,311 s each on 16 vCPUs (AMD EPYC).", "HSE06 single point with a core hole, in VASP, from a semilocal warm-up, 6 runs (216 to 217 atoms): 1,091 to 2,736 s each on 16 vCPUs (AMD EPYC, Intel Xeon).", "PBEsol single points without a core hole and with each, in VASP, from a semilocal warm-up, 4 runs (216 to 217 atoms): 450 to 1,671 s each on 16 vCPUs (AMD EPYC).", "PBEsol single point without a core hole, in VASP, from a semilocal warm-up (216 atoms): 176 s on 16 vCPUs (AMD EPYC)."]}